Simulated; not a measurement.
{"formula": "ZrS2", "space_group": "P6_3mc", "property": "band gap under pressure", "method": {"name": "r²SCAN+rVV10, from cells of slightly less and more volume with the shape and atoms relaxed, at 0 K", "program": "dft", "known_error": "In our tests of r²SCAN on nine mostly stiff crystals without moments, the gap's dE/d ln V was on average 1.0 eV from the measured one and its dE/dP 7 meV per GPa, though a soft crystal's error per GPa can be many times that."}, "notes": ["Its molecules, chains or layers are only weakly bound to one another, so the modulus, and any slope per GPa, is rough.", "The remaining notes are on the crystal's structure and ground state.", "The gap in r²SCAN+rVV10 is typically 20 to 30% too narrow, by our tests."], "values": {"gap_slope_with_pressure_meV_per_GPa": -143, "gap_slope_with_log_volume_eV": 4.01, "least_direct_gap_slope_with_log_volume_eV": 3.85, "hydrostatic_bulk_modulus_GPa": 28.1}, "measured": ["Measured on ZrS2 (P-3m1): bulk modulus 32.7 GPa (powder, synchrotron XRD without pressure medium)."], "structure": {"cell": {"a": 3.677, "c": 11.854}, "sites": [["Zr", "2b", "1/3", "2/3", 0], ["S", "2a", 0, 0, 0.1216], ["S", "2b", "1/3", "2/3", 0.3785]], "relaxed_in": "r²SCAN+rVV10", "starting_structure": "a calculated one from the Open Quantum Materials Database"}, "ground_state": {"method": "r²SCAN+rVV10", "program": "dft", "energy_above_hull_meV_per_atom": 0, "band_gap_eV": 1.28, "magnetic_order": "none"}, "notes_on_the_results": {"notes": ["With 2% less and more volume (steps of 0.02 in ln V), and the shape and atoms relaxed, the pressure changes by +0.63 and −0.49 GPa, which is a bulk modulus of 28.1 GPa. Each 1% of volume changes a by 0.12% and c by 0.76%.", "The r²SCAN+rVV10 gap changes by −83 meV when squeezed and by +78 meV when stretched, so dE/d ln V is 4.01 eV and dE/dP is −142.8 meV per GPa.", "The least direct gap changes by −80 meV when squeezed and by +74 meV when stretched, so its dE/d ln V is 3.85 eV and its dE/dP is −137.1 meV per GPa.", "The remaining notes are on the crystal's structure and ground state.", "The crystal's relaxation began in space group Cmc2_1 with 6 atoms in the primitive cell, and ended within 0.03 Å of the higher symmetry of space group P6_3mc."]}, "run_times": {"this_property": ["r²SCAN+rVV10 relaxation in a fixed cell, 6 runs (6 atoms, 300 k-points): from 5 s to 9 s (both of those: 3 steps) on 16 vCPUs (AMD EPYC), summing to 41 s.", "r²SCAN+rVV10 single point with band energies, 3 runs (6 atoms, 72 k-points): from 7 s (bands at 36 k-points) to 8 s (bands at 47 k-points) on 4 vCPUs (AMD EPYC), summing to 23 s.", "Together these used 12 vCPU-minutes."]}}